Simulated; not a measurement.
{"formula": "La(NO3)3", "space_group": "P2_1/c", "property": "point defect", "of": {"defect": "La vacancy"}, "method": {"name": "r²SCAN+rVV10 supercell at one k-point, searched from several starting structures in PBEsol, corrected for its size, and set against HSE06's band edges", "program": "VASP 6.6.1, with our DFT code for the band edges and the permittivity, and pydefect 0.10.1 for the correction"}, "notes": ["Charges from +1 to −3 were calculated, in a supercell of 104 atoms whose images lie 11.9 Å apart. There, at one mean-value k-point, away from Γ, VASP relaxed 53 defect structures with PBEsol, and then, with r²SCAN+rVV10, the best at each charge that the defect held. A relaxation stops, often at its first step in the second functional, once it is predicted to gain under 4 meV more in the first or 8 meV in the second, and that gain is counted. One that runs out of steps may have up to 50 meV left. The size correction (after Kumagai and Oba) uses a static permittivity of 4.5 to 6.2 by axis.", "Only the nearest neighbours are listed, so longer bonds may be left out.", "The remaining notes are on the crystal's structure and ground state.", "The gap in r²SCAN+rVV10 is typically 20 to 30% too narrow, by our tests."], "caution": "Some of these results are doubtful; see the notes after them.", "values": {"stable_charges": null, "transition_levels": null, "formation_energy_with_fermi_level_at_valence_band_top_eV": null, "formation_energy_with_fermi_level_in_mid_gap_eV": null}, "structure": {"cell": {"a": 10.994, "b": 6.404, "c": 10.081, "beta": 93.79}, "sites": [["La", "4e", 0.2396, 0.1698, 0.2095], ["N", "4e", -0.0017, 0.12, 0.6617], ["N", "4e", 0.2943, 0.7178, 0.1904], ["N", "4e", 0.3869, 0.2105, 0.9672], ["O", "4e", 0.0406, 0.2319, 0.5739], ["O", "4e", 0.0641, 0.083, 0.7666], ["O", "4e", 0.1063, 0.5479, 0.8539], ["O", "4e", 0.2247, 0.6949, 0.6034], ["O", "4e", 0.2689, 0.2134, 0.9555], ["O", "4e", 0.3173, 0.5281, 0.1822], ["O", "4e", 0.3412, 0.6763, 0.7845], ["O", "4e", 0.4363, 0.1545, 0.0751], ["O", "4e", 0.4427, 0.2345, 0.3713]], "relaxed_in": "r²SCAN+rVV10", "starting_structure": "a guess, made by putting other elements into another crystal's structure, and relaxing or resizing it with learned potentials"}, "ground_state": {"method": "r²SCAN+rVV10", "program": "our DFT code", "energy_above_hull_meV_per_atom": 0, "magnetic_order": "none"}, "notes_on_the_results": {"notes": ["The band edges are HSE06's, by our DFT code, 5.3 eV apart. Aligned by the mean electrostatic potential, HSE06's valence-band top lies 0.93 eV below r²SCAN+rVV10's, and its conduction-band bottom 0.57 eV above r²SCAN+rVV10's, whose gap is 3.80 eV with the supercell's settings. Unless it is said below, a deep level stays put while those edges move, so its depth changes by that edge's shift.", "The defect's levels aren't settled, since at a charge of 0 and −1 a run didn't finish or didn't settle, and at a charge of −3 the whole cell rearranged. Started from the same rearrangement, the perfect supercell gains nothing that matters in PBEsol, so the rearrangement is the defect's own, and reaches too far for this cell.", "The study goes on without counting those runs of the defect, so none of the numbers below is settled. That leaves no calculated state at a charge of −3, though one there may be stable. It may lie far lower, so any formation energy below may be far too high, and any charge beyond those that were calculated is a guess. As the Fermi level rises through the gap, the defect's charge goes from +1 to 0, then −1. (+1/0) isn't settled: it comes out 0.45 eV above the valence-band top and 4.86 eV below the conduction-band bottom, but would move towards the trapped hole's level by as much as that one is too deep. The crossing (+1/−1) doesn't depend on that, and lies 1.51 eV above the valence-band top. (0/−1) lies 2.56 eV above the valence-band top and 2.74 eV below the conduction-band bottom: its hole traps itself on a single O (one with 1 N neighbour). That comes from the closed shell's own orbital, counted from the band edge, which avoids the self-interaction that spreads such a carrier. This level moves with that edge, so HSE06's shift is no part of its depth.", "At a charge of −1, one O atom nearby moves 1.2 Å, and then has 1 O at 1.35 Å and 1 N at 1.56 Å, while 4 other O atoms move 0.6 to 1.0 Å. At a charge of +1, one O atom nearby moves 1.2 Å, and then has 1 O at 1.35 Å and 1 N at 1.57 Å, while 3 other O atoms move 0.6 to 1.0 Å. At a charge of 0 the defect has the trapped hole. 58% of its orbital is on one O, with 39% in all on two more O nearby. The first O's bond to N, of 1.22 Å, lengthens by 0.04 Å. Farther out, eight O at 2.19 to 6.14 Å move most, by 0.33 to 0.42 Å.", "Formation energy, not settled: 5.05 eV with the Fermi level in mid-gap (4.69 eV at the valence-band top and 2.40 eV at the conduction-band bottom), with a chemical potential, counted from the element at 0 K, of −9.74 eV for La, in equilibrium with N₂ gas at 1000 K and 1 bar and solid LaO(NO₃) (structure by analogy). By these energies the crystal can't form from N₂ and O₂ at 1000 K and 1 bar (−1.03 eV for N and −1.10 eV for O), so the growth that needs the least of those gases is taken, whether or not it is the best.", "At a charge of 0 the defect can capture an electron from the conduction-band bottom, which frees 2.74 eV. Its luminescence isn't settled, since its levels aren't, so these numbers are only for information. The atoms then move, by 7.8 amu^½ Å in mass-weighted distance, and give 1.23 eV to phonons, so the emission peaks at 1.51 eV. Of that relaxation, 0.36 eV is the correction for the cell's size, mostly for the ions' polarisation beyond it. The motion and its forces are only those within the cell. By the forces that set off that motion, the phonons' mean energy is 83 meV, and so the Huang–Rhys factor is 15. That makes the band 0.75 eV wide at half its height in the cold, and 0.78 eV at 300 K. The two states' parabolas cross 0.46 eV up, which is the classical barrier to capture without light. Any error in HSE06's gap passes into these energies.", "At a charge of +1, 0, −1 and −3 at least one starting structure didn't settle, or rearranged the whole cell, and is left out. At a charge of −1 or above, the vacancy's holes can bond the anions around it in many ways. So further starting structures brought those anions together, or moved one towards the empty site. The most promising new structures, if any, were also relaxed in r²SCAN+rVV10, and count where it finds them clearly lower. A still lower one isn't ruled out. Not every starting structure settled in the search for a distortion that traps a hole at a charge of −1, so a lower state at a charge of 0 may have been missed.", "These further numbers aren't settled. A state at a charge of −3 isn't counted, since the whole cell rearranged. If it is counted, then by r²SCAN+rVV10's own states, at +1, −1 and −3, without the trapped one, (−1/−3) lies 2.45 eV above the valence-band top. The formation energy in mid-gap is then 4.65 eV, under the conditions of growth that favour the defect most. At a charge of 0 the search for a trapped hole found one that is bound by 2.97 eV, but its level reached the gap's other edge, where this method can't follow it. The distortion that traps the hole costs 0.95 eV, so that its light would peak at 1.39 eV."], "on_the_method": {"known_error": "This sort of defect wasn't checked systematically, but donors' levels deeper than 0.1 eV were 0.4 eV from measured ones on average, and anion vacancies' 0.6 eV; formation energies were 0.5 eV off for Schottky and Frenkel pairs, nearly all in halides, and a like calculation of neutral oxygen vacancies was 0.8 eV off."}}, "run_times": {"this_property": ["Our DFT code, r²SCAN single point, 2 runs (52 atoms): 7 s (18 k-points) and 19 s (60 k-points) on 16 vCPUs (AMD EPYC).", "Our DFT code, r²SCAN single point with band energies, 3 runs (52 atoms): from 13 s (18 k-points, bands at 15 k-points) to 24 s (18 k-points, bands at 45 k-points) on 16 vCPUs (AMD EPYC), summing to 52 s.", "Our DFT code, HSE06 single point with band energies (52 atoms, 12 k-points, bands at 1 k-point): 3.5 min on 32 vCPUs (AMD EPYC).", "Our DFT code, r²SCAN DFPT Γ-point phonons, permittivity and Born charges with their ground state (52 atoms, 18 k-points, further k-points of its own for the field's response): 3.5 min on 16 vCPUs (AMD EPYC).", "pydefect, finite-size charge corrections, 17 runs: 2 to 4 s each on 4 vCPUs, summing to 44 s.", "Its runs, timed or not, include those on the perfect crystal, and any on an element, but not those behind its hull of competing phases."]}}